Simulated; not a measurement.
{"formula": "NpAs", "space_group": "Pm-3m", "property": "plasma frequency and Fermi velocity", "method": {"name": "r²SCAN", "program": "The DFT code and BoltzTraP2 26.3.1", "known_error": "In our tests on 28 metals, its plasma frequencies missed the measured ones by 13% in the median and were mostly too high, most of all in the magnets Fe and FeSn, at 1.7 and 2.6 times the measured."}, "notes": ["BoltzTraP2 interpolated the bands from 1012 irreducible k-points. The sums over the Fermi surface are at 300 K, without spin–orbit coupling. The plasma frequency is Drude's, unscreened. All electrons are taken to have one mean free path λ, which isn't calculated. Correlations that make electrons heavier are left out.", "In reality an actinide's 5f bands are much changed by spin–orbit coupling and by correlation, which are left out, so these figures are only a rough guide wherever those bands reach the Fermi level.", "These are the figures of the magnetic order that is given, and can change much with that order.", "The remaining notes are on the crystal's structure and ground state.", "A real form can lie above another if it is made at high pressure or temperature. DFT can also misrank two forms, as r²SCAN puts rutile above anatase, and hcp Co above bcc.", "A partly filled 5f shell has several states in r²SCAN, and a calculation can end in one that is up to 0.1 eV per atom above the lowest, with another gap and another ranking of the magnetic orders. In our tests, r²SCAN's volumes for metals with moments on uranium, plutonium or americium ran from 6% too small to 15% too large.", "The ground state's moments on neptunium are the spins alone, without the orbital moments that spin–orbit coupling brings. The real moments on neptunium, and their order, may be quite different, and in many such metals they vanish.", "DFT can miss strong correlation in the 5f bands of neptunium, so the real states at the Fermi level may be quite different.", "r²SCAN can give a metal moments that are too large, or that the real one lacks, and can choose the wrong order."], "values": {"plasma_frequency_eV": 4.05, "rms_fermi_velocity_1e5_m_per_s": 4.0, "resistivity_times_mean_free_path_1e-16_ohm_m2": 12.9, "spin_polarisation_of_current_percent": 95}, "structure": {"cell": {"a": 3.583}, "sites": [["Np", "1a", 0, 0, 0], ["As", "1b", 0.5, 0.5, 0.5]], "relaxed_in": "r²SCAN", "starting_structure": "a calculated one from the Materials Project"}, "ground_state": {"method": "r²SCAN", "program": "dft", "energy_above_hull_meV_per_atom": 357, "magnetic_order": "ferromagnetic"}, "notes_on_the_results": {"notes": ["The mean plasma frequency is 4.00 eV for the majority spin and 0.65 eV for the minority spin, which add in squares. In these sums the two spins have 0.88 and 0.02 states per eV and atom, with root-mean-square velocities of 3.99 and 4.48 × 10⁵ m/s. With one relaxation time, the current's spin polarisation is 95%, in favour of the majority spin.", "The remaining notes are on the crystal's structure and ground state.", "The crystal lies 357 meV per atom above another structure of this formula, a measured one (COD 1540223) in space group Fm-3m."]}, "run_times": {"this_property": ["r²SCAN single point with band energies, 7 runs (2 atoms, 4,394 k-points, spin-polarised): from 23 s (bands at 320 k-points) to 39 s (bands at 1,012 k-points) on 4 vCPUs (AMD EPYC), summing to 3.3 min.", "BoltzTraP2, band interpolation and Boltzmann transport, 4 runs (2 atoms, 9 bands): from 7 s (70 irreducible k-points) to 27 s (1,012 irreducible k-points) on 4 vCPUs (AMD EPYC), summing to 55 s.", "Together these used 17 vCPU-minutes."]}}